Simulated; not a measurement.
{"formula": "Cu2ZnGeS4", "space_group": "I-4", "property": "relaxed structure and ground state", "method": {"name": "optB88-vdW", "program": "VASP 6.6.1", "in_general": "The crystal is relaxed with density functional theory in VASP, a plane-wave PAW code, using optB88-vdW, a nonlocal van der Waals functional, with spin. DFT starts from a learned potential's guess (PET-MAD or PET-OMat) where that lies near the starting structure, and from the starting structure too where the guess goes far. A few collinear magnetic orders are tried wherever a moment survives, and the relaxation keeps the starting symmetry unless such an order lowers it. All this is at 0 K, for perfectly ordered crystals, without zero-point energy, spin–orbit coupling or a Hubbard U. VASP gives the energies, forces and stresses, and our own optimiser moves the atoms and the cell, with the stress corrected for the finite cutoff."}, "structure": {"cell": {"a": 5.36, "c": 10.631}, "sites": [["Cu", "2a", 0, 0, 0], ["Cu", "2c", 0, 0.5, 0.25], ["Zn", "2b", 0, 0, 0.5], ["Ge", "2d", 0, 0.5, 0.75], ["S", "8g", 0.2435, 0.2488, 0.8734]], "relaxed_in": "optB88-vdW", "starting_structure": "a calculated one from the Materials Cloud three-dimensional crystals database, as copied in the data set Massive Atomic Diversity", "before_relaxation": {"space_group": "I-4", "cell": {"a": 5.267, "c": 10.484}, "sites": [["Cu", "2a", 0, 0, 0], ["Cu", "2c", 0, 0.5, 0.25], ["Zn", "2b", 0, 0, 0.5], ["Ge", "2d", 0, 0.5, 0.75], ["S", "8g", 0.2442, 0.2461, 0.8736]]}}, "values": {"volume_Å3_per_atom": 19.09, "density_g_per_cm3": 4.28, "formation_energy_eV_per_atom": -0.516, "band_gap_eV": 0.46, "least_direct_gap_eV": 0.46, "magnetic_order": "none"}, "notes_on_the_results": {"notes": ["Relaxed Cu₂ZnGeS₄: space group I-4, 8 atoms in the primitive cell, 19.09 Å³ per atom, 4.28 g/cm³", "Neighbours: Cu1 has 4 S at 2.30 Å [CuS₄ tetrahedron]. Cu2 has 4 S at 2.32 Å [CuS₄ tetrahedron]. Zn has 4 S at 2.35 Å [ZnS₄ tetrahedron]. Ge has 4 S at 2.29 Å [GeS₄ tetrahedron]. S has 1 Ge at 2.29 Å, 2 Cu at 2.30 and 2.32 Å and 1 Zn at 2.35 Å. The shortest Cu–Cu distance is 3.77 Å, Cu–Zn 3.77 Å, Cu–Ge 3.77 Å and Zn–Ge 3.77 Å.", "Formation energy: −0.516 eV per atom, from fcc Cu (space group Fm-3m), hcp Zn (space group P6_3/mmc), Ge (space group Fd-3m) and orthorhombic S₈ (space group Fddd).", "Magnetism: no moments survive from a start with parallel spins.", "Band gap (optB88-vdW): 0.46 eV, direct, at Γ."]}, "run_times": {"this_calculation": ["VASP, optB88-vdW single point, 2 runs (8 atoms): 28 s (32 k-points, spin-polarised, light settings) and 51 s (128 k-points) on 16 vCPUs (Intel Xeon).", "The learned potential PET-OMat, finite-difference Hessian to precondition DFT's relaxation (8 atoms): 7 s on 4 vCPUs (AMD EPYC).", "VASP, optB88-vdW relaxation (8 atoms, 75 k-points, 3 steps): 82 s on 16 vCPUs (AMD EPYC).", "VASP, optB88-vdW single point with band energies (8 atoms, 128 k-points, bands at 129 k-points): 1.8 min on 16 vCPUs (Intel Xeon).", "Together these used 72 vCPU-minutes."]}}